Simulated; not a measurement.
{"formula": "La2ScNiIr2Sn3", "space_group": "Amm2", "property": "plasma frequency and Fermi velocity", "method": {"name": "r²SCAN", "program": "The DFT code and BoltzTraP2 26.3.1", "known_error": "In our tests on 28 metals, its plasma frequencies missed the measured ones by 13% in the median and were mostly too high, most of all in the magnets Fe and FeSn, at 1.7 and 2.6 times the measured."}, "notes": ["BoltzTraP2 interpolated the bands from 472 irreducible k-points. The sums over the Fermi surface are at 300 K, without spin–orbit coupling. The plasma frequency is Drude's, unscreened. All electrons are taken to have one mean free path λ, which isn't calculated. Correlations that make electrons heavier are left out."], "values": {"plasma_frequency_eV": 2.73, "rms_fermi_velocity_1e5_m_per_s": 3.68, "resistivity_times_mean_free_path_1e-16_ohm_m2": 26.1, "lowest_plasma_frequency_eV": 2.3, "highest_plasma_frequency_eV": 3.41, "resistivity_times_mean_free_path_along_best_axis_1e-16_ohm_m2": 18.1, "resistivity_times_mean_free_path_along_worst_axis_1e-16_ohm_m2": 38.2}, "structure": {"cell": {"a": 4.043, "b": 12.663, "c": 7.556}, "sites": [["La", "4d", 0, 0.2074, 0], ["Sc", "2a", 0, 0, 0.3888], ["Ni", "2a", 0, 0, 0.7759], ["Ir", "4e", 0.5, 0.1437, 0.2977], ["Sn", "2b", 0.5, 0, 0.0289], ["Sn", "4e", 0.5, 0.1208, 0.6645]], "relaxed_in": "r²SCAN", "starting_structure": "a calculated one from the Open Quantum Materials Database"}, "ground_state": {"method": "r²SCAN", "program": "dft", "energy_above_hull_meV_per_atom": 97, "magnetic_order": "none"}, "notes_on_the_results": {"notes": ["The plasma frequency is 3.41 eV along a, 2.34 along c and 2.30 along b, with a root mean square of 2.73. On their own k-mesh, these sums have 0.45 states per eV and atom at the Fermi level.", "The resistivity times λ is 18.1 × 10⁻¹⁶ Ω m² along a, 29.9 along b and 38.2 along c, with a harmonic mean of 26.1."]}, "run_times": {"this_property": ["r²SCAN single point with band energies (9 atoms, 240 k-points, bands at 81 k-points): 40 s on 4 vCPUs (AMD EPYC).", "r²SCAN single point with band energies, 4 runs (9 atoms, 240 k-points): from 20 s (bands at 189 k-points) to 38 s (bands at 320 k-points) on 16 vCPUs, summing to 1.9 min.", "BoltzTraP2, band interpolation and Boltzmann transport, 3 runs (9 atoms, 7 bands): from 4 s (81 irreducible k-points) to 4 s (472 irreducible k-points) on 4 vCPUs (AMD EPYC), summing to 12 s.", "Together these used 34 vCPU-minutes."]}}